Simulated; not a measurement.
{"formula": "Li2Sn(OH)6", "space_group": "P2_1/c", "property": "lattice thermal conductivity", "of": {"temperature_K": 600}, "method": {"name": "the phonons' Boltzmann equation with three-phonon, four-phonon and isotope scattering, and wave-like tunnelling between branches, on forces from r²SCAN", "program": "The DFT code, phono3py 4.13 and FourPhonon 1.3, with our own scripts for the force constants", "known_error": "In our tests near 300 K, some in PBEsol, crystals that were too anharmonic for this method or had imaginary modes came out at 0.3 to 4 times the measured value."}, "notes": ["An element's sites are numbered in the order in which the structure lists them.", "Wavevectors q are in the reciprocal axes of the conventional cell.", "The values leave out spin–orbit coupling.", "The remaining notes are on the crystal's structure and ground state.", "The gap in r²SCAN is typically 20 to 30% too narrow, by our tests."], "caution": "Some of these results are doubtful; see the notes after them.", "values": {"conductivity_W_per_m_K": null}, "structure": {"cell": {"a": 5.147, "b": 5.412, "c": 9.969, "beta": 113.88}, "sites": [["Li", "4e", 0.4434, 0.2438, 0.8447], ["Sn", "2a", 0, 0, 0], ["O", "4e", 0.0884, 0.2409, 0.8649], ["O", "4e", 0.2393, 0.7288, 0.9532], ["O", "4e", 0.387, 0.0911, 0.1645], ["H", "4e", 0.0565, 0.7425, 0.7349], ["H", "4e", 0.1575, 0.5627, 0.9314], ["H", "4e", 0.5003, 0.18, 0.1213]], "relaxed_in": "r²SCAN", "starting_structure": "a measured one from the Crystallography Open Database"}, "ground_state": {"method": "r²SCAN", "program": "dft", "energy_above_hull_meV_per_atom": 0, "magnetic_order": "none"}, "notes_on_the_results": {"notes": ["The conductivity isn't settled, since the calculation gives its phonons a mean width of 20.6% of their frequencies, counting none as over 100%, which is too wide for the method, whose limit is 8%. That width may be the method's error, since the crystal has stiff bonds, with phonons up to 3628 cm⁻¹, and where such bonds swing, as in a molecular ion, this method can overstate four-phonon scattering. Without four-phonon scattering, whose calculated rates are unsure once they are so high, the mean width would be 4.6%. The fitted force constants give no imaginary phonon.", "The solution itself came to 2.61 W/(m K), as a mean over directions. That and the figures below may be far off, and count as no values. In our tests, crystals that were too anharmonic mostly came out at 0.4 to 0.9 times their measured conductivities, but CuI at 4 times. The force constants were fitted to the forces in 70 randomly displaced supercells, with Born charges found by perturbation theory with r²SCAN.", "By direction, the solution came to 2.84 W/(m K) along a, 2.46 along b and 2.47 along c, and its principal values are 2.46, 2.47 and 2.91. The lowest lies along b.", "The heat capacity is 3.67 MJ/(m³ K). In displacements as large as classical thermal motion's, the cubic forces are 29% of the harmonic ones. The strongest bonds set that figure, which says little of a loosely held atom. Over all the modes, most of which carry little heat, the phonons' widths are on average 20.6% of their frequencies, and would be 4.6% without four-phonon scattering. Four-phonon collisions make 29% of the scattering of those that carry the heat.", "Half of the heat is carried by phonons below 60 cm⁻¹, and nine tenths below 154, in a spectrum that reaches 3628 and whose widest gap runs from 1124 to 3413. Half is carried by free paths of over 10 nm, in modes that hold 0.63% of the heat capacity. Half is carried by phonons that are faster than 2.7 km/s, and half by those that live longer than 3.6 ps. These medians follow whichever modes still carry the heat, so more scattering can raise them.", "By frequency, in steps of 25 cm⁻¹ from zero, the shares of the heat are 3, 36, 30, 13, 6, 2, 2, 1, 2 and 1%, with 4% above 250. By branch, counted from the lowest at each wavevector, the first 6 carry 25, 29, 20, 6, 6 and 2%, and the other 84 together 13%.", "These are the 8 modes with the largest shares of the heat on this mesh of 147 wavevectors, each with its number of equivalent wavevectors, its frequency, speed and lifetime, and their joint share: branch 3 at q = (1/7, 0, 0), ×2, 55 cm⁻¹, 5.1 km/s, 5.9 ps, 4.0%; branch 3 at q = (1/7, 1/7, 0), ×4, 64 cm⁻¹, 4.4 km/s, 4.5 ps, 3.8%; branch 2 at q = (0, 0, 1/3), ×2, 40 cm⁻¹, 3.1 km/s, 12 ps, 3.7%; branch 2 at q = (0, 1/7, 1/3), ×4, 45 cm⁻¹, 2.9 km/s, 8.4 ps, 3.5%; branch 2 at q = (0, 1/7, 0), ×2, 28 cm⁻¹, 3.1 km/s, 16 ps, 3.3%; branch 3 at q = (0, 1/7, 0), ×2, 40 cm⁻¹, 4.4 km/s, 7.6 ps, 3.3%; branch 2 at q = (1/7, 1/7, 0), ×4, 43 cm⁻¹, 3.1 km/s, 6.8 ps, 3.0%; branch 1 at q = (0, 1/7, 0), ×2, 22 cm⁻¹, 2.5 km/s, 21 ps, 2.9%. The modes nearest Γ also stand for the longer waves that the mesh misses, so their shares, and those of the lowest frequencies, depend on the mesh. The four-phonon rates are sampled at random, so the lifetime and share of a mode that is scattered mostly that way can be far off.", "It would be 27% higher without four-phonon scattering, the same with one isotope of each element, and the same by relaxation times, which treat every collision as resisting the flow. Tunnelling between modes gives 43% of it, or 1.1 W/(m K), which is left out of the shares of the heat above. Our own correction for the longest sound waves, which phono3py's mesh samples poorly, gives 11% of the conductivity. In grains of 100 nm, whose walls scatter every phonon, it is 2.39 W/(m K), or 92% as much. That includes 1.1 W/(m K) of tunnelling, which was calculated again with the walls' scattering added to the modes' widths. Of the heat in those grains, tunnelling aside, half is carried below 64 cm⁻¹ and nine tenths below 171, and the lowest three branches carry 69%. With tunnelling, the conductivity within such a grain is 2.61 W/(m K) along a, 2.23 along b and 2.30 along c. Tunnelling isn't calculated again for the mean values without four-phonon scattering and with one isotope of each element, but is held at 1.1 W/(m K).", "By the fitted force constants, the lowest optical mode at Γ is 83 cm⁻¹, moving the atoms mostly along b, with 62% of its kinetic energy on Sn and 34% on O (16% on O1 and 13% on O2); and the lowest mode of the waves that double the cell, at q = (0, 0, 1/2), is 53 cm⁻¹, moving the atoms mostly along b, with 52% of its kinetic energy on Sn and 40% on O (14% on O1 and 14% on O2). A mode can be low because its atoms are heavy, so these shares needn't show which atom is held most loosely.", "At 600 K its phonons are strongly damped. Heat then also shifts their frequencies, which is left out, and can change the value by a third or more. The widths and the four-phonon share may be too high, and the conductivity too low, since the crystal has stiff bonds, with phonons up to 3628 cm⁻¹, and where such bonds swing, as in a molecular ion, this method can overstate four-phonon scattering. Hydrogen's zero-point motion is large, and its effect on the force constants is left out. In our test, r²SCAN gave LiH 1.5 times its measured conductivity, and NaH 3 times a pressed pellet's.", "A separate calculation of its harmonic spectrum, by frozen waves, found no imaginary mode at its own wavevectors."]}, "run_times": {"this_property": ["Drawing of randomly displaced supercells: 4 s on 4 vCPUs (Intel Xeon).", "r²SCAN single point, 74 runs: from 6 s (150 atoms, 2 k-points) to 23 s (150 atoms, 2×2×2 k-mesh) on 16 vCPUs, summing to 15 min.", "r²SCAN DFPT permittivity and Born charges with their ground state (30 atoms, 36 k-points, further k-points of its own for the field's response): 14 s on 16 vCPUs (AMD EPYC).", "phono3py and FourPhonon, phonon Boltzmann transport with three-phonon scattering and randomly sampled four-phonon processes, after a fit of force constants to given forces (30 atoms, 147 three-phonon q-points): 8.4 min on 16 vCPUs (AMD EPYC).", "Together these used 6.4 vCPU-hours."]}}